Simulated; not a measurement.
{"formula": "Na5CmO5", "space_group": "C2/m", "property": "relaxed structure and formation energy", "method": {"name": "r²SCAN", "program": "dft", "known_error": "On compounds of Pa to Cm in our tests, with or without rVV10, it missed over 50 measured formation enthalpies by 0.07 to 0.08 eV per atom and 147 volumes by 2.2% on average."}, "notes": ["DFT took every step of the relaxation. No distortion of lower symmetry was looked for, except any that an order of spins or orbitals brings, so the crystal may be unstable against one.", "The values with spin–orbit coupling rest on a further run, with no atom moved and the spins started along c. All the others leave it out. With Pa to Cm we haven't tested the coupling's effect on the formation energy against measurement, and it can differ much between functionals and between programs.", "The hull is built from a list of measured and predicted phases of these elements, in the same method. Most of those were relaxed by a learned potential and then loosely by DFT, which in a few left the potential's cell as it was.", "In our tests the cohesive energies of Th to Cm missed by up to 1 eV per atom.", "The density takes Cm's mass number as 247.", "The states at the Fermi level are averaged over about 0.1 eV.", "A label such as Na1 counts that element's sites, in the structure's order.", "The formation energy is relative to bcc Na, antiferromagnetic distorted double hcp Cm and O₂ molecules.", "Our list of phases has no other structure of this formula, so none was compared.", "Nearly all the compounds of Cm from which the hull is built are copies of like elements' compounds, so a missing competing phase is likelier than usual.", "A partly filled 5f shell has several states in r²SCAN, and a calculation can end in one that is up to 0.1 eV per atom above the lowest, with another gap and another ranking of the magnetic orders.", "The moments on curium are the spins alone, without the orbital moment, which opposes the spin and is usually as large or larger. The real moments on curium, and their order, may be quite different, or they may vanish.", "Curium has no stable isotope, so this crystal is radioactive.", "r²SCAN can choose the wrong magnetic order in a metal."], "caution": "Some of these results are doubtful; see the notes after them.", "values": {"formation_energy_eV_per_atom": -1.922, "energy_above_hull_meV_per_atom": 0, "cohesive_energy_eV_per_atom": 4.05, "band_gap_eV": 0.0, "states_at_fermi_level_per_eV_per_atom": 0.19, "unenhanced_sommerfeld_coefficient_mJ_per_K2_per_mol_of_atoms": 0.46, "density_g_per_cm3": 4.74, "volume_Å3_per_atom": 14.09, "magnetic_order": "ferromagnetic", "kind_of_order_is_decided_in_this_method": true, "net_moment_μB_per_formula_unit": 5.0, "formation_energy_with_spin_orbit_eV_per_atom": -1.957, "band_gap_with_spin_orbit_eV": 0.0, "states_at_fermi_level_with_spin_orbit_per_eV_per_atom": 0.22, "dimensions_of_bonding": 3, "is_polar": false, "nearest_neighbours_Å": {"Cm–O": 2.09, "Na–O": 2.24}, "neighbours": {"Na1": "4 O (2 at 2.24 and 2 at 2.36 Å) [NaO₄ square, angles 81 to 99°]", "Na2": "5 O at 2.36 to 2.46 Å [NaO₅ square pyramid]", "Na3": "5 O at 2.32 to 2.41 Å [distorted NaO₅ square pyramid]", "Cm": "6 O (2 at 2.09, 2 at 2.15 and 2 at 2.32 Å) [CmO₆ octahedron, uneven bonds]", "O1": "2 Cm at 2.32 Å and 4 Na (2 at 2.38 and 2 at 2.46 Å)", "O2 and O3": "1 Cm at 2.09 to 2.15 Å and 5 Na at 2.24 to 2.43 Å"}, "shortest_distances_of_other_pairs_Å": {"Na–Na": 3.0, "Na–Cm": 3.26}, "lowest_mixture_of_other_formulas": [{"formula": "Na3CmO4", "space_group": "Fmmm", "share_of_atoms": 0.727, "formation_energy_eV_per_atom": -2.101, "structure_is_by_analogy": true}, {"formula": "Na2O", "space_group": "Fm-3m", "share_of_atoms": 0.273, "formation_energy_eV_per_atom": -1.356, "structure_is_from": "the Materials Project"}], "energy_above_that_mixture_meV_per_atom": -24}, "structure": {"cell": {"a": 10.786, "b": 4.65, "c": 6.524, "beta": 108.7}, "sites": [["Na", "2a", 0, 0, 0], ["Na", "4i", 0.3048, 0, 0.1746], ["Na", "4i", 0.3232, 0, 0.644], ["Cm", "2c", 0, 0, 0.5], ["O", "2d", 0, 0.5, 0.5], ["O", "4i", 0.1392, 0, 0.3381], ["O", "4i", 0.1522, 0, 0.8079]], "relaxed_in": "r²SCAN", "before_relaxation": {"source": "a guess, made by putting other elements into another crystal's structure, with its cell estimated from like compounds, by learned potentials and a fit to DFT's volumes", "space_group": "C2/m", "cell": {"a": 10.896, "b": 4.594, "c": 6.549, "beta": 108.68}, "sites": [["Na", "2a", 0, 0, 0], ["Na", "4i", 0.3009, 0, 0.1713], ["Na", "4i", 0.3213, 0, 0.6441], ["Cm", "2c", 0, 0, 0.5], ["O", "2d", 0, 0.5, 0.5], ["O", "4i", 0.1386, 0, 0.3375], ["O", "4i", 0.1497, 0, 0.8046]]}}, "notes_on_the_results": {"notes": ["Through its 4 O, Na1 shares edges with 2 Na and 2 Cm, and corners with 12 Na (Na–O–Na 96 to 175°). Through its 5 O, Na2 shares edges with 6 Na and 2 Cm, and corners with 7 Na (Na–O–Na 94 to 180°) and 2 Cm. Through its 5 O, Na3 shares edges with 5 Na and 3 Cm, and corners with 9 Na (Na–O–Na 94 to 180°). Through its 6 O, Cm shares edges with 12 Na, and corners with 4 Na and 2 Cm (Cm–O–Cm 180°).", "The relaxed crystal is itself among the listed phases, one built by analogy with a form of Na₅PuO₅.", "The gap depends on the magnetic order: on the k-points of the final runs in r²SCAN, an order with opposed spins at +6.4 meV per Cm has a gap of about 0.5 eV, where the given order has none.", "It has no gap, as the valence and conduction bands overlap, by at least 0.35 eV. r²SCAN puts the filled 5f levels of curium too high and the empty ones too low, which can close a gap, and then makes its magnetic order unreliable. Such salts are usually insulators, so the real crystal may well have a gap.", "With spin–orbit coupling it has no gap, as the valence and conduction bands, of both spins together, overlap by at least 0.26 eV. Without it there is none, as they overlap by at least 0.35 eV. The two overlaps come from different k-points, so a change in them needn't all be the coupling's."]}, "run_times": {"relaxation_and_ground_state": ["r²SCAN single point (11 atoms, 60 k-points, spin-polarised): 11 s on 4 vCPUs (AMD EPYC).", "r²SCAN single point, 22 runs (spin-polarised): from 10 s (11 atoms, 256 k-points, light settings) to 3.5 min (44 atoms, 144 k-points) on 16 vCPUs, summing to 17 min.", "r²SCAN single point (44 atoms, 64 k-points, spin-polarised, light settings): 1.9 min on 32 vCPUs (Intel Xeon).", "r²SCAN relaxation, 4 runs (spin-polarised): from 76 s (11 atoms, 240 k-points, 7 steps) to 5.1 min (22 atoms, 288 k-points, 4 steps) on 16 vCPUs (Intel Xeon), summing to 13 min.", "r²SCAN single point with band energies, 3 runs (11 atoms, 576 k-points, spin-polarised): from 42 s (bands at 14 k-points) to 77 s (bands at 424 k-points) on 16 vCPUs (Intel Xeon), summing to 3.0 min.", "r²SCAN single point with density of states (11 atoms, 135 k-points, 1,080-point k-mesh for the density of states, spin-polarised): 27 s on 16 vCPUs (Intel Xeon).", "r²SCAN+SOC single point with density of states (11 atoms, 135 k-points, 1,080-point k-mesh for the density of states): 84 s on 16 vCPUs (AMD EPYC).", "r²SCAN+SOC single point with band energies (11 atoms, 135 k-points, bands at 19 k-points): 91 s on 16 vCPUs (Intel Xeon).", "Together these used 11 vCPU-hours."]}}